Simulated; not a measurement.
{"formula": "YNi4Ag", "space_group": "F-43m", "property": "orbital make-up of the electronic states", "method": {"name": "r²SCAN, with Löwdin's projections of the states", "program": "our DFT code", "known_error": "In our tests on 61 crystals, our DFT code and VASP agreed within 0.05 eV on a centre and 1 point on a share nine times in ten, but another choice of orbitals often changes a share by 10 to 60% of itself, and typically moves a centre by 0.1 eV, or by 0.3 for an early metal's d and 0.7 for a metal's p."}, "notes": ["Our DFT code projects the states on free atoms' orbitals, made orthogonal by Löwdin's method, and our own script averages over energy, so counts and shares are approximate.", "A shell's centre is the mean energy of the middle 80% of its filled states, over all its element's atoms, and its marks are the means around their 10% and 90% points. Its count includes its share of the bonds, so a formally empty shell has one too.", "Energies are from the Fermi level, and states are counted down to −12 eV, or −17 for Y 4d. A shell may have gaps between its marks, so its centre is a mean and needn't be a level. Weight in a distant band can pull a mark far out, and the centre too.", "Densities of states are of both spins, and are converged to about 5%, except beside narrow peaks and in dips. Those at the Fermi level are averaged over about 0.1 eV, so beside a steep edge they take in its tail.", "The rest of the states lies in shells that aren't named, such as most elements' outer s, or in no orbital, as between the atoms. Most metals' empty p shells aren't projected on, so their neighbours' counts and shares take in part of that weight.", "The d shell of Y is wide enough to take in part of the neighbours' states, so its weight in the filled states and at the Fermi level can be too high."], "caution": "The crystal's structure or ground state is in some doubt; see the notes after the results.", "values": {"filled_shells": {"Y 4d": {"electrons_per_atom": 2.5, "centre_eV": -2.58, "lower_mark_eV": -5.3, "upper_mark_eV": -0.6}, "Ni 3d": {"electrons_per_atom": 8.9, "centre_eV": -1.7, "lower_mark_eV": -3.2, "upper_mark_eV": -0.5}, "Ag 4d": {"electrons_per_atom": 9.8, "centre_eV": -4.96, "lower_mark_eV": -5.5, "upper_mark_eV": -3.1}}, "states_at_the_fermi_level_per_eV_per_atom": 0.76, "mean_states_per_eV_per_atom_in_ranges_from_the_fermi_level": {"−1.5 to 0 eV": 2.02, "−0.3 to 0 eV": 0.97, "0 to 0.3 eV": 0.61, "0 to 1.5 eV": 0.5}, "shares_at_the_fermi_level_percent": {"Ni 3d": 76, "Y 4d": 11, "Ag 4d": 1, "the rest": 13}, "states_at_the_fermi_level_per_eV_per_atom_of_its_element": {"Y 4d": 0.49, "Ni 3d": 0.86, "Ag 4d": 0.031}}, "structure": {"cell": {"a": 6.927}, "sites": [["Y", "4a", 0, 0, 0], ["Ni", "16e", 0.6242, 0.6242, 0.6242], ["Ag", "4c", 0.25, 0.25, 0.25]], "relaxed_in": "r²SCAN", "starting_structure": "a calculated one from the Open Quantum Materials Database"}, "ground_state": {"method": "r²SCAN", "program": "our DFT code", "energy_above_hull_meV_per_atom": 27, "magnetic_order": "ferromagnetic"}, "notes_on_the_results": {"notes": ["Within 1.5 eV of the Fermi level the density of states, per eV and atom and averaged over about 0.1 eV, is highest (3.44) at −1.05 eV. It stays above half of that from −2.73 to −0.48 eV, which reaches beyond those 1.5 eV. Within 1.5 eV of the Fermi level it is lowest (0.39) at +0.75 eV.", "The remaining notes are on the crystal's structure and ground state.", "DFT often gives a metal weak moments that the real one lacks, so this one's may not be real."]}, "run_times": {"this_property": ["Our DFT code, r²SCAN single point with density of states (6 atoms, 9×9×9 k-mesh, 17×17×17 k-mesh for the density of states, spin-polarised): 85 s on 4 vCPUs (AMD EPYC)."]}}